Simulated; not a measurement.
{"formula": "Tl2ZnI4", "space_group": "P2_1", "property": "electric field gradients and quadrupole couplings", "method": {"name": "r²SCAN+rVV10", "program": "dft", "known_error": "In our tests on 74 crystals, 83 quadrupole couplings of various elements lay typically 10% from the measured ones, and within 25% four times in five, though small ones can be far off."}, "notes": ["The gradients are for atoms at rest. Vzz is the tensor's principal value of largest size. A coupling is the size of eQVzz/h, for the isotope's tabulated quadrupole moment Q (Stone, IAEA, INDC(NDS)-0833, 2021). A site's number counts its element's sites in the structure's order.", "Spin–orbit coupling is left out, which can move the gradients at and beside Tl and I. In our tests it moved some heavy elements' by next to nothing, and Bi's in Bi₂Se₃ by over half.", "We haven't compared a gradient at Tl1 and Tl2 with measurement, so the known error doesn't cover it.", "The remaining notes are on the crystal's structure and ground state.", "Without spin–orbit coupling, the gap in r²SCAN+rVV10 of a halide of Tl or Pb is typically about 10% too narrow.", "With spin–orbit coupling a gap in r²SCAN+rVV10 is usually too narrow, so it needn't be nearer the real one than the gap without."], "values": {"sites": {"Tl1": {"Vzz_1e21_V_per_m2": 3.7, "asymmetry": 0.72}, "Tl2": {"Vzz_1e21_V_per_m2": 2.13, "asymmetry": 0.34}, "Zn": {"Vzz_1e21_V_per_m2": 0.66, "asymmetry": 0.57, "isotope": "67Zn", "quadrupole_coupling_size_MHz": 1.96, "highest_NQR_line_MHz": 0.557}, "I1": {"Vzz_1e21_V_per_m2": 22.2, "asymmetry": 0.19, "Vzz_axis": "towards a neighbouring Zn", "isotope": "127I", "quadrupole_coupling_size_MHz": 369, "highest_NQR_line_MHz": 110}, "I2": {"Vzz_1e21_V_per_m2": 21.0, "asymmetry": 0.23, "Vzz_axis": "towards a neighbouring Zn", "isotope": "127I", "quadrupole_coupling_size_MHz": 350, "highest_NQR_line_MHz": 104}, "I3": {"Vzz_1e21_V_per_m2": 33.1, "asymmetry": 0.36, "Vzz_axis": "towards a neighbouring Zn", "isotope": "127I", "quadrupole_coupling_size_MHz": 551, "highest_NQR_line_MHz": 161}, "I4": {"Vzz_1e21_V_per_m2": 32.5, "asymmetry": 0.39, "Vzz_axis": "towards a neighbouring Zn", "isotope": "127I", "quadrupole_coupling_size_MHz": 541, "highest_NQR_line_MHz": 158}}}, "structure": {"cell": {"a": 7.706, "b": 8.009, "c": 9.214, "beta": 107.61}, "sites": [["Tl", "2a", 0.2321, 0, 0.0566], ["Tl", "2a", 0.2506, 0.9899, 0.5647], ["Zn", "2a", 0.2159, 0.5452, 0.8005], ["I", "2a", 0.0243, 0.2712, 0.7487], ["I", "2a", 0.0345, 0.2799, 0.2679], ["I", "2a", 0.4044, 0.576, 0.0864], ["I", "2a", 0.4123, 0.5689, 0.615]], "relaxed_in": "r²SCAN+rVV10", "starting_structure": "a measured one from the Crystallography Open Database"}, "ground_state": {"method": "r²SCAN+rVV10", "program": "dft", "energy_above_hull_meV_per_atom": 1, "magnetic_order": "none"}, "notes_on_the_results": {"notes": ["By Löwdin's projections, I1's p orbital along the axis of Vzz holds 1.75 electrons, and the two across it 1.80 each on average; I3's p orbital along the axis of Vzz holds 1.70 electrons, and the two across it 1.85 each on average; I4's p orbital along the axis of Vzz holds 1.70 electrons, and the two across it 1.85 each on average. These counts move charge from anions to cations, so they compare only between sites with like neighbours, and to about 0.03 electron. In our tests an imbalance of under 0.2 electron followed the gradient poorly."]}, "run_times": {"this_property": ["r²SCAN+rVV10 single point with electric field gradients (14 atoms, 72 k-points): 24 s on 16 vCPUs (AMD EPYC).", "r²SCAN+rVV10 single point (14 atoms, 72 k-points): 33 s on 16 vCPUs (AMD EPYC).", "Together these used 15 vCPU-minutes."]}}